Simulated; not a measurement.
{"formula": "Ti6ZnIn", "space_group": "P4/mmm", "property": "orbital make-up of the electronic states", "method": {"name": "r²SCAN, with Löwdin's projections of the states", "program": "our DFT code", "known_error": "In our tests on 61 crystals, our DFT code and VASP agreed within 0.05 eV on a centre and 1 point on a share nine times in ten, but another choice of orbitals often changes a share by 10 to 60% of itself, and typically moves a centre by 0.1 eV, or by 0.3 for an early metal's d and 0.7 for a metal's p."}, "notes": ["Our DFT code projects the states on free atoms' orbitals, made orthogonal by Löwdin's method, and our own script averages over energy, so counts and shares are approximate.", "A shell's centre is the mean energy of the middle 80% of its filled states, over all its element's atoms, and its marks are the means around their 10% and 90% points. Its count includes its share of the bonds, so a formally empty shell has one too.", "In our tests against measurement (in arXiv:1505.05245 and arXiv:2007.11150), r²SCAN put the d states of Zn and Cd 1.6 to 3.2 eV too high.", "Energies are from the Fermi level, and states are counted down to −17 eV. A shell may have gaps between its marks, so its centre is a mean and needn't be a level. Weight in a distant band can pull a mark far out, and the centre too.", "Densities of states are of both spins, and are converged to about 5%, except beside narrow peaks and in dips. Those at the Fermi level are averaged over about 0.1 eV, so beside a steep edge they take in its tail.", "The rest of the states lies in shells that aren't named, such as most elements' outer s, or in no orbital, as between the atoms. Most metals' empty p shells aren't projected on, so their neighbours' counts and shares take in part of that weight.", "These states are calculated without spin–orbit coupling, which would split In 5p.", "The remaining notes are on the crystal's structure and ground state.", "r²SCAN can give a metal moments that are too large, or that the real one lacks, and can choose the wrong order."], "caution": "The crystal's structure or ground state is in some doubt; see the notes after the results.", "values": {"filled_shells": {"Ti 3d": {"electrons_per_atom": 3.0, "centre_eV": -1.17, "lower_mark_eV": -3.1, "upper_mark_eV": -0.3}, "Zn 3d": {"electrons_per_atom": 9.9, "centre_eV": -6.98, "lower_mark_eV": -7.0, "upper_mark_eV": -6.9}, "In 5s": {"electrons_per_atom": 1.2, "centre_eV": -6.44, "lower_mark_eV": -7.7, "upper_mark_eV": -3.7}, "In 5p": {"electrons_per_atom": 2.8, "centre_eV": -2.53, "lower_mark_eV": -4.6, "upper_mark_eV": -1.1}}, "states_at_the_fermi_level_per_eV_per_atom": 0.84, "mean_states_per_eV_per_atom_in_ranges_from_the_fermi_level": {"−1.5 to 0 eV": 1.23, "−0.3 to 0 eV": 0.96, "0 to 0.3 eV": 0.8, "0 to 1.5 eV": 0.97}, "shares_at_the_fermi_level_percent": {"Ti 3d": 86, "In 5p": 2, "the rest": 12}, "states_at_the_fermi_level_per_eV_per_atom_of_its_element": {"Ti 3d": 0.97, "Zn 3d": 0.018, "In 5s": 0.008, "In 5p": 0.1}}, "structure": {"cell": {"a": 4.115, "c": 8.097}, "sites": [["Ti", "1a", 0, 0, 0], ["Ti", "1b", 0, 0, 0.5], ["Ti", "4i", 0, 0.5, 0.2405], ["Zn", "1c", 0.5, 0.5, 0], ["In", "1d", 0.5, 0.5, 0.5]], "relaxed_in": "r²SCAN", "starting_structure": "a calculated one from the Alexandria database"}, "ground_state": {"method": "r²SCAN", "program": "our DFT code", "energy_above_hull_meV_per_atom": 24, "magnetic_order": "antiferromagnetic", "kind_of_order_is_decided_in_this_method": false}, "notes_on_the_results": {"notes": ["Within 1.5 eV of the Fermi level the density of states, per eV and atom and averaged over about 0.1 eV, is highest (1.92) at the lower end of that range. Within 1.5 eV of the Fermi level it is lowest (0.35) at +1.35 eV.", "The remaining notes are on the crystal's structure and ground state.", "The magnetic order is undecided, since the lowest states are too close to rank with confidence.", "Against the structure on which the magnetic orders were first compared, the lowest one's relaxation strains the crystal by up to 1.9%."]}, "run_times": {"this_property": ["Our DFT code, r²SCAN single point with density of states (8 atoms, 405 k-points, 2,048-point k-mesh for the density of states, spin-polarised): 87 s on 16 vCPUs (Intel Xeon)."]}}